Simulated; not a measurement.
{"formula": "CsCd(SCN)3", "space_group": "P2_1/c", "property": "refractive index and optical absorption", "method": {"name": "r²SCAN by independent particles, moved to HSE06's gap, without excitons, local fields, phonons or spin–orbit coupling", "program": "dft", "known_error": "In our tests on 54 crystals with direct gaps over 1.2 eV, it missed the refractive index measured below the gap by 3% on average, while Abbe numbers were about a quarter too high, and absorption near the edge was often only half the measured."}, "notes": ["Local fields, which are strong in a molecule or a molecular ion, would lower the index most along its bonds, and can halve the birefringence.", "The remaining notes are on the crystal's structure and ground state.", "The gap in r²SCAN is typically 20 to 30% too narrow, by our tests."], "structure": {"cell": {"a": 10.97, "b": 7.188, "c": 16.677, "beta": 131.17}, "sites": [["Cs", "4e", 0.1765, 0.0223, 0.6916], ["Cd", "2a", 0, 0, 0], ["Cd", "2d", 0.5, 0, 0.5], ["C", "4e", 0.1479, 0.5398, 0.7487], ["C", "4e", 0.2471, 0.221, 0.0015], ["C", "4e", 0.3225, 0.7201, 0.0908], ["N", "4e", 0.1174, 0.0334, 0.1745], ["N", "4e", 0.15, 0.2466, 0.5092], ["N", "4e", 0.1943, 0.7142, 0.546], ["S", "4e", 0.1905, 0.644, 0.8514], ["S", "4e", 0.3796, 0.1656, 0.9903], ["S", "4e", 0.5, 0.1225, 0.3415]], "relaxed_in": "r²SCAN", "starting_structure": "a measured one from the Crystallography Open Database"}, "values": {"refractive_index_at_long_wavelengths": 1.86, "electronic_permittivity": 3.45, "refractive_index_at_589_nm": 1.91, "refractive_index_at_589_nm_by_polarisation": {"along b": 1.77, "perpendicular to the ab plane": 1.88, "along a": 2.07}, "birefringence_at_long_wavelengths": 0.272, "birefringence_at_589_nm": 0.307, "abbe_number": 22, "onset_of_direct_absorption_at_1_per_μm_eV": 4.36, "onset_above_band_gap_eV": 0.15, "onset_of_direct_absorption_at_10_per_μm_eV": 4.62, "direct_absorption_at_589_nm_per_μm": 0, "efficiency_of_an_ideal_solar_cell_0.5_μm_thick_by_direct_absorption_percent": 0.0}, "ground_state": {"method": "r²SCAN", "program": "dft", "energy_above_hull_meV_per_atom": 199, "magnetic_order": "none"}, "notes_on_the_results": {"notes": ["Every transition is moved up by 0.69 eV, which makes the least direct gap 4.20 eV, as in HSE06. That is also its band gap.", "The transition across r²SCAN's least direct gap, at Γ, is forbidden or nearly so: its Kane energy 2|p|²/m is under 0.01 eV. The first transition at that point whose mean Kane energy is 1 eV or more lies 1.07 eV higher.", "Some polarisation reaches 1 per μm at 4.30 eV, and at 4.42 eV all of them do, a spread of 0.12 eV. The first polarisation lies at 24° from a and the last at 56° from a, 80° apart.", "Up to 11 eV, the mean ε₂, smoothed by 0.1 eV, has peaks of 0.77 at 4.6 eV, 4.0 at 5.4 eV, 6.9 at 6.3 eV and 2.5 at 9.9 eV.", "The onsets share the error of HSE06's gap. In our tests on crystals other than halides to which it gave 4 to 6 eV, HSE06 missed 14 measured band gaps by 0.4 eV on average, nearly always too narrow, and 28 edges of absorption by as much, either way."]}, "run_times": {"this_property": ["HSE06 single point with band energies (44 atoms, 8 k-points, bands at 4 k-points): 47 s on 32 vCPUs (Intel Xeon).", "r²SCAN single point with independent-particle optics (44 atoms, 18 k-points, 332 bands, k·p interpolation between the k-points): 53 s on 16 vCPUs (AMD EPYC).", "r²SCAN single point with independent-particle optics (44 atoms, 18 k-points, 1 k-point for the optics, 94 empty bands): 36 s on 16 vCPUs (Intel Xeon).", "Together these used 49 vCPU-minutes."]}}